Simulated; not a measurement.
{"series": "The residual resistivity of amorphous aluminides", "what_changes": "the compound", "about": "These values are gathered from the members' own records, and the series may have further members that aren't given here. A pair of members is compared in the methods that have both. The methods disagree on it if two put it in opposite orders, each by more than any stated margin, and it's otherwise too close to tell if one is within that margin. Signs are counted likewise. A percentage is null where the mean size is within the margin. Agreement between methods doesn't show that they're right.", "quantities": [{"quantity": "the residual resistivity, in µΩ·cm", "methods_and_checks": ["The Kubo–Greenwood formula on plane-wave DFT in VASP, with our own extrapolation from an added scattering rate η to none, in three glasses of about 140 atoms that a learned potential quenched, with their atoms at rest after relaxations by a learned potential and then PBEsol. The cells' scatter leaves a value unsure by several per cent or more, in all the methods alike, so close members' order is unsure. We haven't tested the size of the glass's cell, or the speed of its quench. This method missed its lab check on glasses. r²SCAN (or PBEsol, for one with moments) was off by a factor of 1.5 on average, where our limit for passing is 1.35, against the measured resistivities of 14 amorphous alloys of transition metals with Si, Al or N. It was too low for 12 of them, and sevenfold too low for the richest in Si. It also put two of Ti with Si in the wrong order, among three pairs that differ only in composition. All were of two elements, only one had N, and none had Cu, Ru, Rh, Ir, B, C, O or two transition metals."], "members": [{"member": "Al2Ca", "r²SCAN": 188.0, "PBEsol": 164.0, "LDA": 164.0}, {"member": "Al2La", "r²SCAN": 175.0, "PBEsol": 161.0, "LDA": 160.0}, {"member": "Al2Lu", "r²SCAN": 137.0, "PBEsol": 132.0, "LDA": 133.0}, {"member": "Al2Sc", "r²SCAN": 134.0, "PBEsol": 132.0, "LDA": 134.0}, {"member": "Al2Ti", "r²SCAN": 185.0, "PBEsol": 180.0, "LDA": 180.0}, {"member": "Al2Y", "r²SCAN": 174.0, "PBEsol": 167.0, "LDA": 168.0}, {"member": "Al3Hf", "r²SCAN": 138.0, "PBEsol": 134.0, "LDA": 135.0}, {"member": "Al3Ir", "r²SCAN": 225.0, "PBEsol": 212.0, "LDA": 210.0}, {"member": "Al3Li", "r²SCAN": 49.3, "PBEsol": 45.4, "LDA": 45.5}, {"member": "Al3Lu", "r²SCAN": 110.0, "PBEsol": 105.0, "LDA": 106.0}, {"member": "Al3Ni", "note": "A relaxation stopped early, with forces of up to 0.10 eV/Å and pressures of up to 0.2 GPa.", "r²SCAN": 81.9, "PBEsol": 74.9, "LDA": 73.0}, {"member": "Al3Sc", "r²SCAN": 111.0, "PBEsol": 109.0, "LDA": 111.0}, {"member": "Al3Ta", "note": "A glass began to crystallise in its first quench, and was cooled again faster.", "r²SCAN": 174.0, "PBEsol": 166.0, "LDA": 166.0}, {"member": "Al3V", "note": "Its moments began parallel, and its electrons' spins never flip. Unaligned moments or spin–orbit coupling could raise the value. r²SCAN tends to overestimate metals' moments. ", "PBEsol": 167.0, "r²SCAN": 182.0, "LDA": 167.0}, {"member": "Al3Y", "r²SCAN": 130.0, "PBEsol": 127.0, "LDA": 127.0}, {"member": "Al3Zr", "r²SCAN": 165.0, "PBEsol": 162.0, "LDA": 161.0}, {"member": "Al4Ca", "r²SCAN": 102.0, "PBEsol": 92.3, "LDA": 92.5}, {"member": "Al5Mo", "r²SCAN": 222.0, "PBEsol": 208.0, "LDA": 207.0}, {"member": "Al5W", "r²SCAN": 148.0, "PBEsol": 144.0, "LDA": 144.0}, {"member": "Al8Mo3", "r²SCAN": 292.0, "PBEsol": 274.0, "LDA": 272.0}, {"member": "AuAl", "r²SCAN": 93.0, "PBEsol": 85.8, "LDA": 85.0}, {"member": "AuAl2", "r²SCAN": 82.2, "PBEsol": 73.9, "LDA": 73.9}, {"member": "CoAl", "note": "Its moments began parallel, and its electrons' spins never flip. Unaligned moments or spin–orbit coupling could raise the value. r²SCAN tends to overestimate metals' moments.", "PBEsol": 170.0, "r²SCAN": 191.0, "LDA": 167.0}, {"member": "Cu2Al3", "r²SCAN": 60.5, "PBEsol": 54.6, "LDA": 52.9}, {"member": "CuAl", "r²SCAN": 73.6, "PBEsol": 66.9, "LDA": 64.5}, {"member": "CuAl2", "r²SCAN": 38.5, "PBEsol": 34.9, "LDA": 34.1}, {"member": "HfAl", "r²SCAN": 199.0, "PBEsol": 187.0, "LDA": 184.0}, {"member": "IrAl", "r²SCAN": 210.0, "PBEsol": 201.0, "LDA": 199.0}, {"member": "LiAl", "r²SCAN": 153.0, "PBEsol": 138.0, "LDA": 138.0}, {"member": "Mo3Al", "note": "A glass began to crystallise in its first quench, and was cooled again faster.", "r²SCAN": 138.0, "PBEsol": 131.0, "LDA": 129.0}, {"member": "Nb3Al", "note": "A glass began to crystallise in its first quench, and was cooled again faster. A relaxation stopped early, with forces of up to 0.19 eV/Å and pressures of up to 0.3 GPa.", "r²SCAN": 129.0, "PBEsol": 122.0, "LDA": 120.0}, {"member": "Ni2Al3", "r²SCAN": 115.0, "PBEsol": 109.0, "LDA": 106.0}, {"member": "Ni3Al", "note": "Its moments began parallel, and its electrons' spins never flip. Unaligned moments or spin–orbit coupling could raise the value. r²SCAN tends to overestimate metals' moments. A glass began to crystallise in its first quench, and was cooled again faster.", "PBEsol": 81.2, "r²SCAN": 73.3, "LDA": 79.5}, {"member": "Ni5Al3", "note": "Its moments began parallel, and its electrons' spins never flip. Unaligned moments or spin–orbit coupling could raise the value. r²SCAN tends to overestimate metals' moments.", "PBEsol": 86.9, "r²SCAN": 90.9, "LDA": 84.5}, {"member": "NiAl", "r²SCAN": 95.2, "PBEsol": 89.7, "LDA": 86.8}, {"member": "Os2Al3", "note": "Above about 300 µΩ·cm, localisation and the functionals' too small gaps matter, so the true value may be far higher. A glass began to crystallise in its first quench, and was cooled again faster.", "r²SCAN": 319.0, "PBEsol": 294.0, "LDA": 289.0}, {"member": "OsAl", "note": "A glass began to crystallise in its first quench, and was cooled again faster.", "r²SCAN": 237.0, "PBEsol": 223.0, "LDA": 221.0}, {"member": "PdAl", "note": "A glass began to crystallise in its first quench, and was cooled again faster.", "r²SCAN": 103.0, "PBEsol": 101.0, "LDA": 99.6}, {"member": "Pt2Al3", "r²SCAN": 158.0, "PBEsol": 150.0, "LDA": 149.0}, {"member": "PtAl", "r²SCAN": 134.0, "PBEsol": 132.0, "LDA": 130.0}, {"member": "PtAl2", "r²SCAN": 163.0, "PBEsol": 152.0, "LDA": 151.0}, {"member": "Re2Al", "note": "A relaxation stopped early, with forces of up to 0.10 eV/Å and pressures of up to 0.3 GPa.", "r²SCAN": 168.0, "PBEsol": 160.0, "LDA": 158.0}, {"member": "RhAl", "note": "A glass began to crystallise in its first quench, and was cooled again faster.", "r²SCAN": 179.0, "PBEsol": 175.0, "LDA": 173.0}, {"member": "Ru2Al3", "note": "Above about 300 µΩ·cm, localisation and the functionals' too small gaps matter, so the true value may be far higher.", "r²SCAN": 354.0, "PBEsol": 316.0, "LDA": 311.0}, {"member": "RuAl", "note": "A glass has some crystalline order, by its bonds' orientations or its Bragg peaks.", "r²SCAN": 212.0, "PBEsol": 199.0, "LDA": 198.0}, {"member": "Sc2Al", "r²SCAN": 209.0, "PBEsol": 197.0, "LDA": 196.0}, {"member": "ScAl", "note": "A relaxation stopped early, with forces of up to 0.09 eV/Å and pressures of up to 0.1 GPa.", "r²SCAN": 183.0, "PBEsol": 177.0, "LDA": 178.0}, {"member": "Ti3Al", "note": "A glass began to crystallise in its first quench, and was cooled again faster.", "r²SCAN": 182.0, "PBEsol": 166.0, "LDA": 161.0}, {"member": "TiAl", "r²SCAN": 194.0, "PBEsol": 185.0, "LDA": 183.0}, {"member": "YAl", "r²SCAN": 211.0, "PBEsol": 195.0, "LDA": 194.0}, {"member": "Zr3Al", "r²SCAN": 161.0, "PBEsol": 146.0, "LDA": 143.0}, {"member": "Zr4Al3", "r²SCAN": 190.0, "PBEsol": 176.0, "LDA": 174.0}, {"member": "ZrAl", "r²SCAN": 192.0, "PBEsol": 181.0, "LDA": 179.0}], "agreement": {"margin": 10.0, "all methods": {"on_each_member's_sign": {"agree": 53, "disagree": 0}, "on_each_pair's_order": {"agree": 1198, "disagree": 0, "too_close_to_tell": 180}}, "PBEsol against r²SCAN": {"on_each_member's_sign": {"agree": 53, "disagree": 0}, "on_each_pair's_order": {"agree": 1204, "disagree": 0, "too_close_to_tell": 174}, "mean_difference": -9.45, "mean_absolute_difference_as_percent_of_the_mean_size": 6.1, "mean_absolute_difference_in_changes_between_members_as_percent_of_their_mean_size": 10.8}, "LDA against r²SCAN": {"on_each_member's_sign": {"agree": 53, "disagree": 0}, "on_each_pair's_order": {"agree": 1199, "disagree": 0, "too_close_to_tell": 179}, "mean_difference": -10.7, "mean_absolute_difference_as_percent_of_the_mean_size": 6.9, "mean_absolute_difference_in_changes_between_members_as_percent_of_their_mean_size": 12.1}}}]}